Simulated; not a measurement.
{"formula": "Sc4Mo2Ge3C3", "space_group": "C2/c", "property": "band gap", "method": {"name": "HSE06, without phonons or spin–orbit coupling", "program": "dft", "known_error": "In our tests HSE06 closed several narrow gaps, of up to 0.3 eV, and an optical one of 0.75 eV. A zero can also be false where the real crystal has a lower symmetry."}, "values": {"band_gap_eV": 0.0}, "structure": {"cell": {"a": 9.669, "b": 5.626, "c": 13.593, "beta": 103.65}, "sites": [["Sc", "8f", 0.1149, 0.0757, 0.0969], ["Sc", "8f", 0.2138, 0.0888, 0.4028], ["Mo", "8f", 0.0635, 0.4117, 0.9218], ["Ge", "4e", 0, 0.8557, 0.25], ["Ge", "8f", 0.1393, 0.4481, 0.2488], ["C", "4c", 0.25, 0.25, 0], ["C", "8f", 0.0795, 0.2609, 0.4998]], "relaxed_in": "r²SCAN", "starting_structure": "a calculated one from the Open Quantum Materials Database"}, "ground_state": {"method": "r²SCAN", "program": "dft", "energy_above_hull_meV_per_atom": 0, "band_gap_eV": 0.0, "magnetic_order": "none"}, "run_times": {"this_property": ["HSE06 single point with band energies (24 atoms, 42 k-points, bands at 13 k-points): 1.9 min on 16 vCPUs (Intel Xeon)."]}}